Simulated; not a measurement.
{"formula": "Rb3GdBr6", "space_group": "C2", "property": "refractive index and optical absorption", "method": {"name": "r²SCAN+rVV10 by independent particles, moved to HSE06's gap, without excitons, local fields, phonons or spin–orbit coupling", "program": "dft", "known_error": "We have no test on magnets, and in our tests on 54 other crystals with direct gaps over 1.2 eV, it missed the refractive index measured below the gap by 3% on average."}, "notes": ["In a magnet one shift for all transitions is crude, and those within an ion's own shell, which colour many such crystals, are missing. r²SCAN+rVV10 misplaces the f levels of Gd, so the transitions from or to them are unreliable.", "The onsets rest on HSE06's gap, which is too narrow in such halides, and leave out excitons, which lower a real edge and so take back part of that error. In our tests on five, that gap lay from 1.5 eV under the measured edge of absorption to 0.3 above it.", "Coordinates of k are in the reciprocal axes of the conventional cell.", "The remaining notes are on the crystal's structure and ground state.", "The gap of a halide in r²SCAN+rVV10 is typically 25 to 35% too narrow, by our tests.", "r²SCAN+rVV10 can choose the wrong magnetic order, or give one to a crystal that really has none."], "caution": "The crystal's structure or ground state is in some doubt; see the notes after the results.", "structure": {"cell": {"a": 8.381, "b": 13.874, "c": 7.948, "beta": 110.99}, "sites": [["Rb", "2a", 0, 0, 0], ["Rb", "2a", 0, 0.3196, 0], ["Rb", "2b", 0, 0.8457, 0.5], ["Gd", "2a", 0, 0.6556, 0], ["Br", "4c", 0.1944, 0.6588, 0.7731], ["Br", "4c", 0.2142, 0.8013, 0.2166], ["Br", "4c", 0.2212, 0.5128, 0.2204]], "relaxed_in": "r²SCAN+rVV10", "starting_structure": "a calculated one, made by putting other elements into a structure from the Materials Project or the Crystallography Open Database and relaxing it with the learned potential PET-OMat"}, "values": {"refractive_index_at_long_wavelengths": 1.58, "electronic_permittivity": 2.49, "refractive_index_at_589_nm": 1.6, "refractive_index_at_589_nm_by_polarisation": {"perpendicular to the ab plane": 1.59, "along a": 1.6, "along b": 1.6}, "birefringence_at_long_wavelengths": 0.01, "birefringence_at_589_nm": 0.011, "abbe_number": 44, "onset_of_direct_absorption_at_1_per_μm_eV": 5.68, "onset_above_band_gap_eV": 0.08, "onset_of_direct_absorption_at_10_per_μm_eV": 6.93, "direct_absorption_at_589_nm_per_μm": 0, "efficiency_of_an_ideal_solar_cell_0.5_μm_thick_by_direct_absorption_percent": 0.0}, "ground_state": {"method": "r²SCAN+rVV10", "program": "dft", "energy_above_hull_meV_per_atom": 70, "magnetic_order": "ferromagnetic", "kind_of_order_is_decided_in_this_method": false}, "notes_on_the_results": {"notes": ["Every transition is moved up by 1.89 eV, which makes the least direct gap 5.62 eV, as in HSE06. That is also its band gap, to within 0.02 eV.", "The transition across r²SCAN+rVV10's least direct gap, at the zone-boundary point k = (0.5, 0.5, −0.5), is forbidden or nearly so: its Kane energy 2|p|²/m is under 0.01 eV. The first transition at that point whose mean Kane energy is 1 eV or more lies 1.47 eV higher.", "The polarisations' onsets lie close together: their spread, from where one reaches 1 per μm to where all do, is 0.03 eV.", "Up to 13 eV, the mean ε₂, smoothed by 0.1 eV, has 5 peaks, of which the lowest in energy and the most prominent are 0.34 at 5.8 eV, 2.6 at 7.2 eV, 2.9 at 8.0 eV and 3.8 at 9.8 eV.", "The remaining notes are on the crystal's structure and ground state.", "The magnetic order is undecided, since the lowest states are too close to rank with confidence. The spins lie 7.9 Å or more apart and hardly couple, so they would be paramagnetic at all but the lowest temperatures."]}, "run_times": {"this_property": ["HSE06 single point with band energies (10 atoms, 18 k-points, bands at 4 k-points, spin-polarised): 35 s on 16 vCPUs (AMD EPYC).", "r²SCAN+rVV10 single point with independent-particle optics (10 atoms, 96 k-points, 24-point k-mesh for the optics, 131 bands, k·p interpolation between the k-points, spin-polarised): 1.7 min on 16 vCPUs (Intel Xeon).", "r²SCAN+rVV10 single point with independent-particle optics (10 atoms, 96 k-points, 1 k-point for the optics, 45 empty bands, spin-polarised): 2.4 min on 16 vCPUs (Intel Xeon).", "Together these used 76 vCPU-minutes."]}}